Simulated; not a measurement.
{"formula": "Ba2LaFe2O7", "space_group": "I4/mmm", "property": "magnetic ground state among collinear orders", "method": {"name": "r²SCAN+U (U = 2.5 eV on Fe)", "program": "dft", "known_error": "On oxides and halides with a U in our tests, it told rightly whether a magnet has a net moment or is an antiferromagnet in 158 of 184, missed measured ordered moments by 0.3 μB on average, and gave an order to 10 of 11 that really have none. Its competing phases and elements may have used any of our builds. Put on one zero, their energies agreed within 0.13 meV per atom in nine of ten, but about one magnetic run in fifty ended in another state."}, "notes": ["The moments are spins alone, and a site's is that within a sphere whose radius is about 0.4 of its atom's shortest bond.", "A label such as O2 counts that element's sites, in the structure's order.", "The polarisation is averaged over about 0.1 eV."], "caution": "Some of these results are doubtful; see the notes after them.", "values": {"magnetic_order": "ferromagnetic", "kind_of_order_is_decided_in_this_method": false, "net_moment_μB_per_formula_unit": 9.0, "magnetisation_T": 0.64, "site_moments_μB": {"Fe": 3.74, "O2": 0.13, "O3": 0.12}, "spin_polarisation_at_fermi_level_percent": 100, "whole_band_gap_of_the_insulating_spin_eV": 1.94, "list_of_orders": [{"order": "spins opposed in none of the Fe–Fe pairs at 3.93 Å, none at 3.96 Å and all at 7.12 Å", "energy_meV_per_magnetic_atom": -0.1}, {"order": "parallel spins", "energy_meV_per_magnetic_atom": 0}, {"order": "spins opposed in none of the Fe–Fe pairs at 3.93 Å, half at 3.96 Å and half at 7.12 Å", "energy_meV_per_magnetic_atom": 22}, {"order": "spins opposed in none of the Fe–Fe pairs at 3.93 Å, all at 3.96 Å and half at 7.12 Å", "energy_meV_per_magnetic_atom": 27}, {"order": "spins opposed in all of the Fe–Fe pairs at 3.93 Å, all at 3.96 Å and half at 7.12 Å", "energy_meV_per_magnetic_atom": 154}]}, "structure": {"cell": {"a": 3.963, "c": 20.947}, "sites": [["Ba", "4e", 0, 0, 0.1818], ["La", "2a", 0, 0, 0], ["Fe", "4e", 0, 0, 0.4062], ["O", "2b", 0, 0, 0.5], ["O", "4e", 0, 0, 0.3131], ["O", "8g", 0, 0.5, 0.0862]], "relaxed_in": "r²SCAN+U (U = 2.5 eV on Fe)", "starting_structure": "a guess, made by putting other elements into another crystal's structure, and relaxing or resizing it with learned potentials"}, "ground_state": {"method": "r²SCAN+U", "program": "dft", "energy_above_hull_meV_per_atom": 10}, "notes_on_the_results": {"notes": ["By their coarse meshes of k-points, the list's energies can be several meV off.", "The magnetic order is undecided, since the lowest states are too close to rank with confidence. One of them has opposed spins and no net moment, and the values are for another. The pairs that O bridges at over 140° are Fe–O–Fe at 3.93 Å (180°) and 3.96 Å (171°).", "No state is clearly lower than this one, of those found from nine collinear starts. The list's distances and energies, per Fe, are from rougher runs with fewer k-points, on the structure relaxed from parallel spins. With the full k-points, and relaxed only where that promised a gain, the best other state lies 0.1 meV per Fe lower. That is so slight that parallel spins are shown by convention. The list leaves out further states, from +90 up.", "The electrons with a U may settle in several states, and this is the lowest that a search found in this cell.", "It is a half-metal, with its gap in the minority spin.", "The crystal comes out as a metal with its U, which suits insulators: a U favours moments, and an order of charges or orbitals that would open a gap can be missed."]}}